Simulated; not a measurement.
{"formula": "Sc2PdAl8", "space_group": "P4/mmm", "property": "electric field gradients and quadrupole couplings", "method": {"name": "r²SCAN", "program": "our DFT code", "known_error": "In our tests on 74 crystals, 83 quadrupole couplings of various elements lay typically 10% from the measured ones, and within 25% four times in five, though small ones can be far off."}, "notes": ["The gradients are for atoms at rest. Vzz is the tensor's principal value of largest size. A coupling is the size of eQVzz/h, for the isotope's tabulated quadrupole moment Q (Stone, IAEA, INDC(NDS)-0833, 2021). A site's number counts its element's sites in the structure's order.", "The gradient at Pd is what is left of large parts that cancel. In our repeats of gradients over 0.3 × 10²¹ V/m² that passed our other checks, our DFT code's and VASP's sizes differed by over a quarter at 3 of 36 sites of Pd and 12 of 55 of Pt."], "caution": "Some of these results are doubtful; see the notes after them.", "values": {"sites": {"Sc": {"Vzz_1e21_V_per_m2": -0.11, "asymmetry": 0.0, "isotope": "45Sc", "quadrupole_coupling_size_MHz": 0.612, "highest_NQR_line_MHz": 0.131}, "Pd": {"Vzz_1e21_V_per_m2": 2.05, "asymmetry": 0.0, "isotope": "105Pd", "quadrupole_coupling_size_MHz": 32.6, "highest_NQR_line_MHz": 9.79}, "Al1": {"Vzz_1e21_V_per_m2": 2.09, "asymmetry": 0.26, "Vzz_axis": "at right angles to c", "isotope": "27Al", "quadrupole_coupling_size_MHz": 7.41, "highest_NQR_line_MHz": 2.19}, "Al2": {"Vzz_1e21_V_per_m2": 1.34, "asymmetry": 0.0, "Vzz_axis": "along c", "isotope": "27Al", "quadrupole_coupling_size_MHz": 4.74, "highest_NQR_line_MHz": 1.42}, "Al3": {"Vzz_1e21_V_per_m2": 2.92, "asymmetry": 0.53, "Vzz_axis": "at right angles to c", "isotope": "27Al", "quadrupole_coupling_size_MHz": 10.4, "highest_NQR_line_MHz": 2.96}}}, "structure": {"cell": {"a": 4.173, "c": 10.821}, "sites": [["Sc", "2g", 0, 0, 0.3147], ["Pd", "1a", 0, 0, 0], ["Al", "2e", 0, 0.5, 0.5], ["Al", "2h", 0.5, 0.5, 0.3093], ["Al", "4i", 0, 0.5, 0.1311]], "relaxed_in": "r²SCAN", "starting_structure": "a calculated one from the Alexandria database"}, "ground_state": {"method": "r²SCAN", "program": "our DFT code", "energy_above_hull_meV_per_atom": 11, "magnetic_order": "none"}, "notes_on_the_results": {"notes": ["By Löwdin's projections, Al1's p orbital along the axis of Vzz holds 0.63 electrons, and the two across it 0.80 each on average; Al2's p orbital along the axis of Vzz holds 0.69 electrons, and the two across it 0.80 each on average; Al3's p orbital along the axis of Vzz holds 0.60 electrons, and the two across it 0.80 each on average. These counts move charge from anions to cations, so they compare only between sites with like neighbours, and to about 0.03 electron. In our tests an imbalance of under 0.2 electron followed the gradient poorly.", "At Sc and Pd, a coarser mesh of k-points may change the gradient by up to a quarter, or by 0.04 × 10²¹ V/m² where it is small."]}, "run_times": {"this_property": ["Our DFT code, r²SCAN single point with electric field gradients (11 atoms, 968 k-points): 6 s on 16 vCPUs (AMD EPYC).", "Our DFT code, r²SCAN single point with electric field gradients (11 atoms, 432 k-points): 13 s on 4 vCPUs (AMD EPYC).", "Our DFT code, r²SCAN single point (11 atoms, 432 k-points): 15 s on 4 vCPUs (AMD EPYC).", "Together these used 3.5 vCPU-minutes."]}}